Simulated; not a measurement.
{"formula": "PaOCl", "space_group": "C2/m", "property": "band gap", "method": {"name": "HSE06, without phonons or spin–orbit coupling", "program": "dft", "known_error": "We have no test on such magnets, and in our tests on four magnetic dioxides of actinides HSE06 missed the measured gap by 0.3 eV on average."}, "notes": ["Whether the gap is direct is judged in the zone of the magnetic cell, which is 4 times as large as the crystal's primitive cell and folds its bands.", "Spin–orbit coupling, which is left out, splits a partly filled f shell, and may change this gap markedly.", "The remaining notes are on the crystal's structure and ground state.", "Few compounds of Pa have been made, so a missing competing phase is likelier than usual.", "A partly filled 5f shell has several states in r²SCAN, and a calculation can end in one that is up to 0.1 eV per atom above the lowest, with another gap and another ranking of the magnetic orders.", "r²SCAN puts the filled 5f levels of protactinium too high and the empty ones too low, so the real gap may be much wider than r²SCAN's, as it was by 1.5 to 2 eV in our tests of three dioxides.", "r²SCAN+rVV10 can choose the wrong magnetic order, or give one to a crystal that really has none."], "caution": "Some of these results are doubtful; see the notes after them.", "values": {"band_gap_eV": 1.2, "gap_type": "indirect", "least_direct_gap_eV": 1.25, "band_gap_with_spin_orbit_eV": null, "sizes_of_the_largest_moments_within_atomic_spheres_μB": {"Pa": 0.79}}, "structure": {"cell": {"a": 6.776, "b": 3.915, "c": 9.63, "beta": 104.22}, "sites": [["Pa", "4i", 0.1212, 0, 0.3549], ["O", "4i", 0.1995, 0, 0.6107], ["Cl", "4i", 0.3861, 0, 0.1535]], "relaxed_in": "r²SCAN+rVV10", "starting_structure": "a calculated one from the Alexandria database"}, "ground_state": {"method": "r²SCAN+rVV10", "program": "dft", "energy_above_hull_meV_per_atom": 34, "band_gap_eV": 0.23, "band_gap_with_spin_orbit_eV": 0.21, "magnetic_order": "antiferromagnetic"}, "notes_on_the_results": {"notes": ["HSE06's state is the lower of two that were found with the d or f orbitals filled differently, by 6 meV per atom.", "HSE06 with spin–orbit coupling isn't set up here for magnets. The change that the coupling makes in r²SCAN+rVV10 would leave a gap of 1.18 eV, but what it does to this partly filled shell there needn't hold in HSE06.", "The remaining notes are on the crystal's structure and ground state.", "The crystal's relaxation moved far from the starting structure.", "The ground state's moments on protactinium are the spins alone, without the orbital moments that spin–orbit coupling brings. The real moments on protactinium, and their order, may be quite different, or they may vanish.", "In its magnetic order, a distortion shifts atoms by up to 0.04 Å, which is averaged out in the structure that is given."]}, "run_times": {"this_property": ["HSE06 single point with band energies, 5 runs (24 atoms, 18 k-points, spin-polarised): from 67 min to 1.8 h (both of those: bands at 9 k-points) on 16 vCPUs (Intel Xeon), summing to 7.5 h.", "PBEsol+U single point, 2 runs (24 atoms, 8 k-points, spin-polarised): 80 s to 7.2 min each on 4 vCPUs (Intel Xeon).", "PBEsol+U search for the lowest filling of the orbitals (24 atoms, 8 k-points, spin-polarised, light settings): 17 min on 4 vCPUs (Intel Xeon).", "Together these used 122 vCPU-hours."]}}